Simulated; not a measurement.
{"material": "amorphous Si₀.₉Al₀.₁O₁.₆₇N₀.₁₉ on 4H-SiC", "family": "amorphous insulators on GaN and silicon carbide", "design": {"channel": "4H-SiC", "host": "Si", "guest": "Al", "share": 0.1, "nitrogen": 0.1}, "what": "one periodic stack of amorphous Si₀.₉Al₀.₁O₁.₆₇N₀.₁₉ and 4H-SiC(0001), with two interfaces", "formula": "Al4C120H24N8O76Si155", "method": "Quenched from the melt with the learned potential PET-MAD, and partly relaxed in r²SCAN with the channel's inner planes held. The barriers use this stack's line-up, HSE06 edges for the channel, and dielectric-dependent PBE0 edges for the vibrating glass. The channel is two mirrored halves, whose backs are capped with hydrogen and face each other across a gap.", "check_against_measurements": {"summary": "Barriers for holes were compared with 18 photoemission values from three groups, mostly of simple oxides on GaN. A change of insulator within one group's values was 0.63 eV off, against 1.03 eV for predicting no change, but among the metal oxides alone it was hardly better than predicting no change. Barriers for electrons failed the same check (1.6 eV off, no better than no change), and oxynitrides, the interface's own dipole and the other properties are unchecked.", "properties": {"barrier for holes": {"bar": "missed, with an error in a change of 0.63 eV, where 0.5 was allowed and predicting no change gives 1.03", "least_change_taken_as_resolved": "0.65 eV"}}, "failed": {"barrier for electrons": "an error in a change of 1.63 eV, against a bar of 0.50 and 1.60 for predicting no change"}}, "known_limit": "Against 12 measured cases on GaN and SiC, ten of this method's conduction edges were within about 0.8 eV, as often high as low. MgO's was about 3 eV too low, and that of an oxide of Al and Ti 1.5 eV too high. So a change in the barrier for electrons between insulators was no better than predicting none.", "caveats": ["By our own rule, a cell is partly crystallised if its cations' strongest Bragg peak is over half a perfect crystal's. Glassy ones have 0.15 to 0.4 of it, and some lie between.", "The hybrid's gaps of these glasses can miss those of real films by about 2 eV either way. Silica's is 9.9 eV against a measured 8.9 (Afanas'ev and Stesmans, 2000), and MgO's barriers on GaN are 2.3 eV for holes and 0.1 for electrons, against a measured 1.2 and 2.8 (Supardan and colleagues, 2019)."], "against_photoemission": "This very pair wasn't compared. In the check's SiO₂ on 4H-SiC, the insulator's conduction edge over the channel's valence edge is 0.13 eV above one group's measured value, and the barrier for holes is 0.88 eV above one group's measured value. Nitrogen moves the valence edge, and this design may miss by another amount.", "quench_ps": 13.8, "partly_crystallised": false, "strongest_bragg_peak_of_the_cations": 0.231, "barriers_ev": {"electrons": 2.676, "holes": 2.28}, "r2scan_gap_at_one_k_point_ev": 0.455, "largest_force_left_ev_angstrom": 0.034, "structure_from_learned_potential": {"lattice_angstrom": [[9.228, 5.328, 0.0], [-9.228, 5.328, 0.0], [0.0, 0.0, 45.365]], "sites_fractional": [["Si", 0.0047, 0.5093, 0.6044], ["Si", 0.1686, 0.8387, 0.602], ["Si", 0.0011, 0.0074, 0.6045], ["Si", 0.1657, 0.3333, 0.6059], ["Si", 0.3323, 0.6732, 0.6031], ["Si", 0.3402, 0.1778, 0.6025], ["Si", 0.5006, 0.5084, 0.6001], ["Si", 0.6678, 0.838, 0.6036], ["Si", 0.5032, 0.0112, 0.6038], ["Si", 0.6668, 0.3447, 0.6024], ["Si", 0.8347, 0.6754, 0.6053], ["Si", 0.8293, 0.1661, 0.605], ["C", 0.1674, 0.6716, 0.5883], ["C", 0.3355, 0.0074, 0.5902], ["C", 0.1677, 0.1702, 0.5909], ["C", 0.3286, 0.5027, 0.5905], ["C", 0.5017, 0.8405, 0.591], ["C", 0.5015, 0.3408, 0.5873], ["C", 0.6697, 0.6736, 0.5893], ["C", 0.8353, 0.0049, 0.5902], ["C", 0.6699, 0.1757, 0.5903], ["C", 0.8376, 0.5091, 0.5912], ["C", 0.001, 0.841, 0.5909], ["C", 0.9992, 0.3358, 0.5927], ["Si", 0.1666, 0.6671, 0.5478], ["Si", 0.3339, 0.0012, 0.5483], ["Si", 0.1664, 0.167, 0.5486], ["Si", 0.3313, 0.4998, 0.5485], ["Si", 0.5002, 0.8346, 0.5488], ["Si", 0.5003, 0.3341, 0.5471], ["Si", 0.6678, 0.668, 0.5481], ["Si", 0.8339, 0.0008, 0.5485], ["Si", 0.6675, 0.1682, 0.5485], ["Si", 0.8343, 0.502, 0.5489], ["Si", 0.9996, 0.8347, 0.5487], ["Si", 0.9998, 0.3337, 0.5494], ["C", 0.1667, 0.5, 0.5348], ["C", 0.3333, 0.8333, 0.5348], ["C", 0.1667, 1.0, 0.5348], ["C", 0.3333, 0.3333, 0.5348], ["C", 0.5, 0.6667, 0.5348], ["C", 0.5, 0.1667, 0.5348], ["C", 0.6667, 0.5, 0.5348], ["C", 0.8333, 0.8333, 0.5348], ["C", 0.6667, 1.0, 0.5348], ["C", 0.8333, 0.3333, 0.5348], ["C", 0.0, 0.6667, 0.5348], ["C", 0.0, 0.1667, 0.5348], ["Si", 0.1667, 0.5, 0.4931], ["Si", 0.3333, 0.8333, 0.4931], ["Si", 0.1667, 1.0, 0.4931], ["Si", 0.3333, 0.3333, 0.4931], ["Si", 0.5, 0.6667, 0.4931], ["Si", 0.5, 0.1667, 0.4931], ["Si", 0.6667, 0.5, 0.4931], ["Si", 0.8333, 0.8333, 0.4931], ["Si", 0.6667, 1.0, 0.4931], ["Si", 0.8333, 0.3333, 0.4931], ["Si", 0.0, 0.6667, 0.4931], ["Si", 0.0, 0.1667, 0.4931], ["C", 0.1667, 0.6667, 0.4792], ["C", 0.3333, 0.0, 0.4792], ["C", 0.1667, 0.1667, 0.4792], ["C", 0.3333, 0.5, 0.4792], ["C", 0.5, 0.8333, 0.4792], ["C", 0.5, 0.3333, 0.4792], ["C", 0.6667, 0.6667, 0.4792], ["C", 0.8333, 0.0, 0.4792], ["C", 0.6667, 0.1667, 0.4792], ["C", 0.8333, 0.5, 0.4792], ["C", 0.0, 0.8333, 0.4792], ["C", 0.0, 0.3333, 0.4792], ["Si", 0.1667, 0.6667, 0.4376], ["Si", 0.3333, 0.0, 0.4376], ["Si", 0.1667, 0.1667, 0.4376], ["Si", 0.3333, 0.5, 0.4376], ["Si", 0.5, 0.8333, 0.4376], ["Si", 0.5, 0.3333, 0.4376], ["Si", 0.6667, 0.6667, 0.4376], ["Si", 0.8333, 0.0, 0.4376], ["Si", 0.6667, 0.1667, 0.4376], ["Si", 0.8333, 0.5, 0.4376], ["Si", 0.0, 0.8333, 0.4376], ["Si", 0.0, 0.3333, 0.4376], ["C", 1.0, 0.5, 0.4238], ["C", 0.1667, 0.8333, 0.4238], ["C", 0.0, 0.0, 0.4238], ["C", 0.1667, 0.3333, 0.4238], ["C", 0.3333, 0.6667, 0.4238], ["C", 0.3333, 0.1667, 0.4238], ["C", 0.5, 0.5, 0.4238], ["C", 0.6667, 0.8333, 0.4238], ["C", 0.5, 1.0, 0.4238], ["C", 0.6667, 0.3333, 0.4238], ["C", 0.8333, 0.6667, 0.4238], ["C", 0.8333, 0.1667, 0.4238], ["Si", 1.0, 0.5, 0.3821], ["Si", 0.1667, 0.8333, 0.3821], ["Si", 0.0, 0.0, 0.3821], ["Si", 0.1667, 0.3333, 0.3821], ["Si", 0.3333, 0.6667, 0.3821], ["Si", 0.3333, 0.1667, 0.3821], ["Si", 0.5, 0.5, 0.3821], ["Si", 0.6667, 0.8333, 0.3821], ["Si", 0.5, 1.0, 0.3821], ["Si", 0.6667, 0.3333, 0.3821], ["Si", 0.8333, 0.6667, 0.3821], ["Si", 0.8333, 0.1667, 0.3821], ["C", 0.1667, 0.6667, 0.3682], ["C", 0.3333, 0.0, 0.3682], ["C", 0.1667, 0.1667, 0.3682], ["C", 0.3333, 0.5, 0.3682], ["C", 0.5, 0.8333, 0.3682], ["C", 0.5, 0.3333, 0.3682], ["C", 0.6667, 0.6667, 0.3682], ["C", 0.8333, 0.0, 0.3682], ["C", 0.6667, 0.1667, 0.3682], ["C", 0.8333, 0.5, 0.3682], ["C", 0.0, 0.8333, 0.3682], ["C", 0.0, 0.3333, 0.3682], ["H", 0.1667, 0.6667, 0.3446], ["H", 0.3333, 0.0, 0.3446], ["H", 0.1667, 0.1667, 0.3446], ["H", 0.3333, 0.5, 0.3446], ["H", 0.5, 0.8333, 0.3446], ["H", 0.5, 0.3333, 0.3446], ["H", 0.6667, 0.6667, 0.3446], ["H", 0.8333, 0.0, 0.3446], ["H", 0.6667, 0.1667, 0.3446], ["H", 0.8333, 0.5, 0.3446], ["H", 0.0, 0.8333, 0.3446], ["H", 0.0, 0.3333, 0.3446], ["Si", 0.0101, 0.4964, 0.9971], ["Si", 0.1643, 0.8286, 0.002], ["Si", 0.9936, 0.9983, 0.0028], ["Si", 0.1636, 0.3257, 0.9996], ["Si", 0.3301, 0.6679, 0.9959], ["Si", 0.322, 0.1522, 0.9998], ["Si", 0.4896, 0.4906, 0.9981], ["Si", 0.6624, 0.8326, 0.0002], ["Si", 0.4991, 0.9998, 0.0008], ["Si", 0.6645, 0.336, 0.0002], ["Si", 0.8344, 0.6679, 0.9991], ["Si", 0.8344, 0.1724, 0.9981], ["C", 0.1677, 0.6649, 0.0134], ["C", 0.3316, 0.9956, 0.0149], ["C", 0.1635, 0.1616, 0.015], ["C", 0.329, 0.4998, 0.0118], ["C", 0.4957, 0.8304, 0.0131], ["C", 0.4914, 0.3263, 0.0129], ["C", 0.6616, 0.6612, 0.0118], ["C", 0.8271, 0.0008, 0.0139], ["C", 0.6664, 0.1684, 0.013], ["C", 0.837, 0.5013, 0.0119], ["C", 0.9975, 0.8317, 0.0147], ["C", 0.9997, 0.3283, 0.0141], ["Si", 0.1673, 0.6657, 0.055], ["Si", 0.3333, 0.9996, 0.056], ["Si", 0.1665, 0.1662, 0.056], ["Si", 0.3323, 0.5007, 0.0545], ["Si", 0.4985, 0.8321, 0.0551], ["Si", 0.498, 0.332, 0.0551], ["Si", 0.6654, 0.6651, 0.0547], ["Si", 0.832, 0.001, 0.0555], ["Si", 0.6673, 0.1673, 0.0552], ["Si", 0.8348, 0.5007, 0.0545], ["Si", 0.9994, 0.8325, 0.056], ["Si", 0.9999, 0.3323, 0.0552], ["C", 0.1667, 0.5, 0.0693], ["C", 0.3333, 0.8333, 0.0693], ["C", 0.1667, 1.0, 0.0693], ["C", 0.3333, 0.3333, 0.0693], ["C", 0.5, 0.6667, 0.0693], ["C", 0.5, 0.1667, 0.0693], ["C", 0.6667, 0.5, 0.0693], ["C", 0.8333, 0.8333, 0.0693], ["C", 0.6667, 1.0, 0.0693], ["C", 0.8333, 0.3333, 0.0693], ["C", 0.0, 0.6667, 0.0693], ["C", 0.0, 0.1667, 0.0693], ["Si", 0.1667, 0.5, 0.111], ["Si", 0.3333, 0.8333, 0.111], ["Si", 0.1667, 1.0, 0.111], ["Si", 0.3333, 0.3333, 0.111], ["Si", 0.5, 0.6667, 0.111], ["Si", 0.5, 0.1667, 0.111], ["Si", 0.6667, 0.5, 0.111], ["Si", 0.8333, 0.8333, 0.111], ["Si", 0.6667, 1.0, 0.111], ["Si", 0.8333, 0.3333, 0.111], ["Si", 0.0, 0.6667, 0.111], ["Si", 0.0, 0.1667, 0.111], ["C", 0.1667, 0.6667, 0.1249], ["C", 0.3333, 0.0, 0.1249], ["C", 0.1667, 0.1667, 0.1249], ["C", 0.3333, 0.5, 0.1249], ["C", 0.5, 0.8333, 0.1249], ["C", 0.5, 0.3333, 0.1249], ["C", 0.6667, 0.6667, 0.1249], ["C", 0.8333, 0.0, 0.1249], ["C", 0.6667, 0.1667, 0.1249], ["C", 0.8333, 0.5, 0.1249], ["C", 0.0, 0.8333, 0.1249], ["C", 0.0, 0.3333, 0.1249], ["Si", 0.1667, 0.6667, 0.1665], ["Si", 0.3333, 0.0, 0.1665], ["Si", 0.1667, 0.1667, 0.1665], ["Si", 0.3333, 0.5, 0.1665], ["Si", 0.5, 0.8333, 0.1665], ["Si", 0.5, 0.3333, 0.1665], ["Si", 0.6667, 0.6667, 0.1665], ["Si", 0.8333, 0.0, 0.1665], ["Si", 0.6667, 0.1667, 0.1665], ["Si", 0.8333, 0.5, 0.1665], ["Si", 0.0, 0.8333, 0.1665], ["Si", 0.0, 0.3333, 0.1665], ["C", 1.0, 0.5, 0.1803], ["C", 0.1667, 0.8333, 0.1803], ["C", 0.0, 0.0, 0.1803], ["C", 0.1667, 0.3333, 0.1803], ["C", 0.3333, 0.6667, 0.1803], ["C", 0.3333, 0.1667, 0.1803], ["C", 0.5, 0.5, 0.1803], ["C", 0.6667, 0.8333, 0.1803], ["C", 0.5, 1.0, 0.1803], ["C", 0.6667, 0.3333, 0.1803], ["C", 0.8333, 0.6667, 0.1803], ["C", 0.8333, 0.1667, 0.1803], ["Si", 1.0, 0.5, 0.222], ["Si", 0.1667, 0.8333, 0.222], ["Si", 0.0, 0.0, 0.222], ["Si", 0.1667, 0.3333, 0.222], ["Si", 0.3333, 0.6667, 0.222], ["Si", 0.3333, 0.1667, 0.222], ["Si", 0.5, 0.5, 0.222], ["Si", 0.6667, 0.8333, 0.222], ["Si", 0.5, 1.0, 0.222], ["Si", 0.6667, 0.3333, 0.222], ["Si", 0.8333, 0.6667, 0.222], ["Si", 0.8333, 0.1667, 0.222], ["C", 0.1667, 0.6667, 0.2359], ["C", 0.3333, 0.0, 0.2359], ["C", 0.1667, 0.1667, 0.2359], ["C", 0.3333, 0.5, 0.2359], ["C", 0.5, 0.8333, 0.2359], ["C", 0.5, 0.3333, 0.2359], ["C", 0.6667, 0.6667, 0.2359], ["C", 0.8333, 0.0, 0.2359], ["C", 0.6667, 0.1667, 0.2359], ["C", 0.8333, 0.5, 0.2359], ["C", 0.0, 0.8333, 0.2359], ["C", 0.0, 0.3333, 0.2359], ["H", 0.1667, 0.6667, 0.2595], ["H", 0.3333, 0.0, 0.2595], ["H", 0.1667, 0.1667, 0.2595], ["H", 0.3333, 0.5, 0.2595], ["H", 0.5, 0.8333, 0.2595], ["H", 0.5, 0.3333, 0.2595], ["H", 0.6667, 0.6667, 0.2595], ["H", 0.8333, 0.0, 0.2595], ["H", 0.6667, 0.1667, 0.2595], ["H", 0.8333, 0.5, 0.2595], ["H", 0.0, 0.8333, 0.2595], ["H", 0.0, 0.3333, 0.2595], ["Si", 0.3453, 0.6375, 0.9247], ["Si", 0.9117, 0.5818, 0.8577], ["O", 0.5195, 0.428, 0.8136], ["O", 0.4946, 0.3949, 0.6843], ["O", 0.8494, 0.4103, 0.9232], ["O", 0.1035, 0.2866, 0.742], ["O", 0.7257, 0.971, 0.8265], ["O", 0.6421, 0.2466, 0.7695], ["O", 0.4954, 0.0024, 0.9651], ["N", 0.448, 0.1944, 0.8713], ["Si", 0.6047, 0.5244, 0.8427], ["Si", 0.5135, 0.0248, 0.9301], ["O", 0.6459, 0.6899, 0.8387], ["O", 0.0594, 0.9064, 0.9251], ["O", 0.0363, 0.8143, 0.7763], ["O", 0.311, 0.7806, 0.7354], ["O", 0.6001, 0.1874, 0.92], ["O", 0.3481, 0.6914, 0.9591], ["O", 0.6464, 0.3653, 0.6376], ["Si", 0.4669, 0.1109, 0.8413], ["O", 0.3859, 0.6748, 0.7804], ["Al", 0.9898, 0.8761, 0.8839], ["O", 0.8051, 0.8534, 0.9194], ["O", 0.9911, 0.2344, 0.8498], ["O", 0.0082, 0.6634, 0.7244], ["O", 0.4882, 0.9634, 0.7726], ["Si", 0.1738, 0.7727, 0.7183], ["O", 0.63, 0.0186, 0.6861], ["O", 0.8595, 0.5132, 0.7757], ["Si", 0.7754, 0.857, 0.8341], ["Si", 0.2211, 0.9631, 0.9432], ["O", 0.84, 0.7008, 0.6411], ["O", 0.0312, 0.5384, 0.6403], ["N", 0.9586, 0.1947, 0.689], ["O", 0.8428, 0.1969, 0.9617], ["O", 0.3402, 0.2789, 0.9158], ["Si", 0.0839, 0.1751, 0.6675], ["O", 0.1665, 0.8303, 0.9659], ["O", 0.9379, 0.6958, 0.8826], ["Si", 0.6842, 0.3523, 0.9305], ["O", 0.1651, 0.9924, 0.8738], ["O", 0.1542, 0.3013, 0.6423], ["O", 0.516, 0.0401, 0.6389], ["O", 0.1699, 0.8245, 0.6377], ["Si", 0.2829, 0.0791, 0.7045], ["O", 0.6903, 0.462, 0.7243], ["O", 0.6826, 0.8431, 0.6393], ["Si", 0.3134, 0.3685, 0.9421], ["O", 0.2925, 0.112, 0.9636], ["O", 0.8462, 0.6994, 0.9626], ["N", 0.009, 0.494, 0.8659], ["Si", 0.6475, 0.8372, 0.929], ["O", 0.5823, 0.8208, 0.7385], ["O", 0.3141, 0.6784, 0.6389], ["O", 0.2315, 0.4473, 0.8625], ["O", 0.3649, 0.0244, 0.6819], ["Si", 0.9534, 0.9095, 0.777], ["Si", 0.0025, 0.6622, 0.7918], ["Al", 0.8187, 0.8332, 0.6582], ["O", 0.1764, 0.2915, 0.9645], ["O", 0.6557, 0.3531, 0.965], ["Al", 0.8635, 0.5069, 0.7339], ["O", 0.7878, 0.9085, 0.6917], ["O", 0.2425, 0.2387, 0.8311], ["O", 0.0449, 0.0867, 0.7802], ["Si", 0.4723, 0.34, 0.8916], ["O", 0.9767, 0.9908, 0.967], ["O", 0.5146, 0.6901, 0.9167], ["Si", 0.5282, 0.1116, 0.7892], ["O", 0.8432, 0.8379, 0.8032], ["O", 0.4863, 0.4617, 0.8688], ["O", 0.1879, 0.1406, 0.6875], ["O", 0.3657, 0.2138, 0.638], ["O", 0.9814, 0.666, 0.8262], ["O", 0.2687, 0.4666, 0.9231], ["Si", 0.3727, 0.2758, 0.8071], ["Si", 0.5595, 0.3294, 0.7086], ["O", 0.984, 0.2898, 0.9099], ["Si", 0.819, 0.3324, 0.7738], ["Si", 0.7908, 0.0702, 0.6745], ["Si", 0.7528, 0.909, 0.7303], ["O", 0.6049, 0.1212, 0.822], ["O", 0.7708, 0.2227, 0.8666], ["Si", 0.1979, 0.5808, 0.8659], ["O", 0.178, 0.929, 0.7206], ["N", 0.1669, 0.3975, 0.8012], ["Si", 0.911, 0.8529, 0.9456], ["O", 0.8148, 0.0776, 0.7371], ["O", 0.4605, 0.4635, 0.9621], ["O", 0.1967, 0.7172, 0.6863], ["N", 0.3984, 0.131, 0.8072], ["O", 0.6193, 0.2438, 0.6877], ["N", 0.0498, 0.4857, 0.9623], ["O", 0.2754, 0.6755, 0.8956], ["Si", 0.5305, 0.0832, 0.6734], ["O", 0.498, 0.5044, 0.6358], ["O", 0.2579, 0.6555, 0.8332], ["Si", 0.4422, 0.8086, 0.7573], ["Si", 0.9469, 0.2373, 0.7269], ["Si", 0.1513, 0.2648, 0.775], ["Si", 0.3186, 0.0164, 0.8823], ["Si", 0.2372, 0.5857, 0.8003], ["O", 0.377, 0.9501, 0.856], ["Si", 0.9349, 0.3144, 0.8774], ["O", 0.1291, 0.6282, 0.7831], ["O", 0.8114, 0.1372, 0.6411], ["O", 0.4108, 0.2049, 0.7245], ["Si", 0.9435, 0.3478, 0.9409], ["O", 0.9893, 0.0145, 0.6445], ["O", 0.665, 0.8415, 0.9643], ["Al", 0.7885, 0.1522, 0.8325], ["O", 0.8626, 0.2682, 0.8004], ["O", 0.314, 0.2893, 0.7745], ["N", 0.3385, 0.9683, 0.9172], ["O", 0.7384, 0.4922, 0.8486], ["Si", 0.1754, 0.6868, 0.6524], ["O", 0.8864, 0.9128, 0.8607], ["O", 0.6076, 0.9559, 0.9172], ["N", 0.8896, 0.3505, 0.7385], ["Si", 0.158, 0.3272, 0.8369], ["O", 0.8587, 0.8623, 0.7456], ["O", 0.6205, 0.4312, 0.9106], ["Si", 0.5028, 0.3683, 0.6501]]}, "structure_after_r2scan": {"lattice_angstrom": [[9.228, 5.328, 0.0], [-9.228, 5.328, 0.0], [0.0, 0.0, 45.365]], "sites_fractional": [["Si", 0.0046, 0.5069, 0.6048], ["Si", 0.1684, 0.8364, 0.6028], ["Si", 0.0011, 0.0051, 0.6045], ["Si", 0.1661, 0.3308, 0.6065], ["Si", 0.3325, 0.6712, 0.6035], ["Si", 0.3403, 0.1753, 0.603], ["Si", 0.5008, 0.5065, 0.6011], ["Si", 0.6684, 0.8369, 0.604], ["Si", 0.5033, 0.0082, 0.6041], ["Si", 0.667, 0.342, 0.6029], ["Si", 0.8345, 0.6723, 0.6055], ["Si", 0.8298, 0.1649, 0.6054], ["C", 0.1675, 0.6701, 0.5886], ["C", 0.3353, 0.005, 0.5906], ["C", 0.1681, 0.1684, 0.5911], ["C", 0.3294, 0.5011, 0.591], ["C", 0.5019, 0.8384, 0.5911], ["C", 0.5016, 0.3391, 0.5877], ["C", 0.6691, 0.6717, 0.5896], ["C", 0.8355, 0.0038, 0.5903], ["C", 0.6697, 0.1736, 0.5906], ["C", 0.8374, 0.5065, 0.5913], ["C", 0.0012, 0.8388, 0.5912], ["C", 0.9999, 0.3343, 0.593], ["Si", 0.1666, 0.6669, 0.548], ["Si", 0.3338, 0.0008, 0.5486], ["Si", 0.1665, 0.1666, 0.5488], ["Si", 0.3314, 0.4994, 0.5488], ["Si", 0.5003, 0.8341, 0.5489], ["Si", 0.5003, 0.3339, 0.5474], ["Si", 0.6676, 0.6676, 0.5484], ["Si", 0.8339, 0.0006, 0.5486], ["Si", 0.6676, 0.168, 0.5487], ["Si", 0.8343, 0.5015, 0.549], ["Si", 0.9998, 0.8343, 0.5488], ["Si", 1.0, 0.3334, 0.5496], ["C", 0.1667, 0.5, 0.5348], ["C", 0.3333, 0.8333, 0.5348], ["C", 0.1667, 1.0, 0.5348], ["C", 0.3333, 0.3333, 0.5348], ["C", 0.5, 0.6667, 0.5348], ["C", 0.5, 0.1667, 0.5348], ["C", 0.6667, 0.5, 0.5348], ["C", 0.8333, 0.8333, 0.5348], ["C", 0.6667, 1.0, 0.5348], ["C", 0.8333, 0.3333, 0.5348], ["C", 0.0, 0.6667, 0.5348], ["C", 0.0, 0.1667, 0.5348], ["Si", 0.1667, 0.5, 0.4931], ["Si", 0.3333, 0.8333, 0.4931], ["Si", 0.1667, 1.0, 0.4931], ["Si", 0.3333, 0.3333, 0.4931], ["Si", 0.5, 0.6667, 0.4931], ["Si", 0.5, 0.1667, 0.4931], ["Si", 0.6667, 0.5, 0.4931], ["Si", 0.8333, 0.8333, 0.4931], ["Si", 0.6667, 1.0, 0.4931], ["Si", 0.8333, 0.3333, 0.4931], ["Si", 0.0, 0.6667, 0.4931], ["Si", 0.0, 0.1667, 0.4931], ["C", 0.1667, 0.6667, 0.4792], ["C", 0.3333, 0.0, 0.4792], ["C", 0.1667, 0.1667, 0.4792], ["C", 0.3333, 0.5, 0.4792], ["C", 0.5, 0.8333, 0.4792], ["C", 0.5, 0.3333, 0.4792], ["C", 0.6667, 0.6667, 0.4792], ["C", 0.8333, 0.0, 0.4792], ["C", 0.6667, 0.1667, 0.4792], ["C", 0.8333, 0.5, 0.4792], ["C", 0.0, 0.8333, 0.4792], ["C", 0.0, 0.3333, 0.4792], ["Si", 0.1667, 0.6667, 0.4376], ["Si", 0.3333, 0.0, 0.4376], ["Si", 0.1667, 0.1667, 0.4376], ["Si", 0.3333, 0.5, 0.4376], ["Si", 0.5, 0.8333, 0.4376], ["Si", 0.5, 0.3333, 0.4376], ["Si", 0.6667, 0.6667, 0.4376], ["Si", 0.8333, 0.0, 0.4376], ["Si", 0.6667, 0.1667, 0.4376], ["Si", 0.8333, 0.5, 0.4376], ["Si", 0.0, 0.8333, 0.4376], ["Si", 0.0, 0.3333, 0.4376], ["C", 1.0, 0.5, 0.4238], ["C", 0.1667, 0.8333, 0.4238], ["C", 0.0, 0.0, 0.4238], ["C", 0.1667, 0.3333, 0.4238], ["C", 0.3333, 0.6667, 0.4238], ["C", 0.3333, 0.1667, 0.4238], ["C", 0.5, 0.5, 0.4238], ["C", 0.6667, 0.8333, 0.4238], ["C", 0.5, 1.0, 0.4238], ["C", 0.6667, 0.3333, 0.4238], ["C", 0.8333, 0.6667, 0.4238], ["C", 0.8333, 0.1667, 0.4238], ["Si", 1.0, 0.5, 0.3821], ["Si", 0.1667, 0.8333, 0.3821], ["Si", 0.0, 0.0, 0.3821], ["Si", 0.1667, 0.3333, 0.3821], ["Si", 0.3333, 0.6667, 0.3821], ["Si", 0.3333, 0.1667, 0.3821], ["Si", 0.5, 0.5, 0.3821], ["Si", 0.6667, 0.8333, 0.3821], ["Si", 0.5, 1.0, 0.3821], ["Si", 0.6667, 0.3333, 0.3821], ["Si", 0.8333, 0.6667, 0.3821], ["Si", 0.8333, 0.1667, 0.3821], ["C", 0.1667, 0.6667, 0.3682], ["C", 0.3333, 0.0, 0.3682], ["C", 0.1667, 0.1667, 0.3682], ["C", 0.3333, 0.5, 0.3682], ["C", 0.5, 0.8333, 0.3682], ["C", 0.5, 0.3333, 0.3682], ["C", 0.6667, 0.6667, 0.3682], ["C", 0.8333, 0.0, 0.3682], ["C", 0.6667, 0.1667, 0.3682], ["C", 0.8333, 0.5, 0.3682], ["C", 0.0, 0.8333, 0.3682], ["C", 0.0, 0.3333, 0.3682], ["H", 0.1667, 0.6667, 0.3446], ["H", 0.3333, 0.0, 0.3446], ["H", 0.1667, 0.1667, 0.3446], ["H", 0.3333, 0.5, 0.3446], ["H", 0.5, 0.8333, 0.3446], ["H", 0.5, 0.3333, 0.3446], ["H", 0.6667, 0.6667, 0.3446], ["H", 0.8333, 0.0, 0.3446], ["H", 0.6667, 0.1667, 0.3446], ["H", 0.8333, 0.5, 0.3446], ["H", 0.0, 0.8333, 0.3446], ["H", 0.0, 0.3333, 0.3446], ["Si", 0.0112, 0.4937, 0.9974], ["Si", 0.165, 0.8268, 0.0025], ["Si", 0.9947, 0.9964, 0.0029], ["Si", 0.1647, 0.3242, 0.9998], ["Si", 0.3308, 0.6652, 0.9962], ["Si", 0.3231, 0.1503, 0.0002], ["Si", 0.4911, 0.4889, 0.9985], ["Si", 0.6633, 0.8303, 0.0007], ["Si", 0.5001, 0.9978, 0.0017], ["Si", 0.6654, 0.3341, 0.0006], ["Si", 0.8353, 0.6662, 0.9997], ["Si", 0.8351, 0.1702, 0.999], ["C", 0.1683, 0.663, 0.0135], ["C", 0.3325, 0.9939, 0.0152], ["C", 0.164, 0.1598, 0.0151], ["C", 0.3301, 0.4981, 0.012], ["C", 0.4968, 0.8285, 0.0134], ["C", 0.4927, 0.3247, 0.0131], ["C", 0.6625, 0.6596, 0.0121], ["C", 0.8283, 0.9988, 0.014], ["C", 0.6671, 0.167, 0.0135], ["C", 0.8376, 0.4995, 0.0122], ["C", 0.9986, 0.8304, 0.0151], ["C", 0.0007, 0.3265, 0.0146], ["Si", 0.1674, 0.6653, 0.055], ["Si", 0.3333, 0.9993, 0.0561], ["Si", 0.1663, 0.1656, 0.056], ["Si", 0.3324, 0.5004, 0.0545], ["Si", 0.4985, 0.8316, 0.0551], ["Si", 0.4979, 0.3314, 0.0551], ["Si", 0.6654, 0.6646, 0.0548], ["Si", 0.8322, 0.0008, 0.0555], ["Si", 0.6675, 0.1671, 0.0553], ["Si", 0.8351, 0.5004, 0.0545], ["Si", 0.9996, 0.8324, 0.056], ["Si", 0.0, 0.3318, 0.0553], ["C", 0.1667, 0.5, 0.0693], ["C", 0.3333, 0.8333, 0.0693], ["C", 0.1667, 1.0, 0.0693], ["C", 0.3333, 0.3333, 0.0693], ["C", 0.5, 0.6667, 0.0693], ["C", 0.5, 0.1667, 0.0693], ["C", 0.6667, 0.5, 0.0693], ["C", 0.8333, 0.8333, 0.0693], ["C", 0.6667, 1.0, 0.0693], ["C", 0.8333, 0.3333, 0.0693], ["C", 0.0, 0.6667, 0.0693], ["C", 0.0, 0.1667, 0.0693], ["Si", 0.1667, 0.5, 0.111], ["Si", 0.3333, 0.8333, 0.111], ["Si", 0.1667, 1.0, 0.111], ["Si", 0.3333, 0.3333, 0.111], ["Si", 0.5, 0.6667, 0.111], ["Si", 0.5, 0.1667, 0.111], ["Si", 0.6667, 0.5, 0.111], ["Si", 0.8333, 0.8333, 0.111], ["Si", 0.6667, 1.0, 0.111], ["Si", 0.8333, 0.3333, 0.111], ["Si", 0.0, 0.6667, 0.111], ["Si", 0.0, 0.1667, 0.111], ["C", 0.1667, 0.6667, 0.1249], ["C", 0.3333, 0.0, 0.1249], ["C", 0.1667, 0.1667, 0.1249], ["C", 0.3333, 0.5, 0.1249], ["C", 0.5, 0.8333, 0.1249], ["C", 0.5, 0.3333, 0.1249], ["C", 0.6667, 0.6667, 0.1249], ["C", 0.8333, 0.0, 0.1249], ["C", 0.6667, 0.1667, 0.1249], ["C", 0.8333, 0.5, 0.1249], ["C", 0.0, 0.8333, 0.1249], ["C", 0.0, 0.3333, 0.1249], ["Si", 0.1667, 0.6667, 0.1665], ["Si", 0.3333, 0.0, 0.1665], ["Si", 0.1667, 0.1667, 0.1665], ["Si", 0.3333, 0.5, 0.1665], ["Si", 0.5, 0.8333, 0.1665], ["Si", 0.5, 0.3333, 0.1665], ["Si", 0.6667, 0.6667, 0.1665], ["Si", 0.8333, 0.0, 0.1665], ["Si", 0.6667, 0.1667, 0.1665], ["Si", 0.8333, 0.5, 0.1665], ["Si", 0.0, 0.8333, 0.1665], ["Si", 0.0, 0.3333, 0.1665], ["C", 1.0, 0.5, 0.1803], ["C", 0.1667, 0.8333, 0.1803], ["C", 0.0, 0.0, 0.1803], ["C", 0.1667, 0.3333, 0.1803], ["C", 0.3333, 0.6667, 0.1803], ["C", 0.3333, 0.1667, 0.1803], ["C", 0.5, 0.5, 0.1803], ["C", 0.6667, 0.8333, 0.1803], ["C", 0.5, 1.0, 0.1803], ["C", 0.6667, 0.3333, 0.1803], ["C", 0.8333, 0.6667, 0.1803], ["C", 0.8333, 0.1667, 0.1803], ["Si", 1.0, 0.5, 0.222], ["Si", 0.1667, 0.8333, 0.222], ["Si", 0.0, 0.0, 0.222], ["Si", 0.1667, 0.3333, 0.222], ["Si", 0.3333, 0.6667, 0.222], ["Si", 0.3333, 0.1667, 0.222], ["Si", 0.5, 0.5, 0.222], ["Si", 0.6667, 0.8333, 0.222], ["Si", 0.5, 1.0, 0.222], ["Si", 0.6667, 0.3333, 0.222], ["Si", 0.8333, 0.6667, 0.222], ["Si", 0.8333, 0.1667, 0.222], ["C", 0.1667, 0.6667, 0.2359], ["C", 0.3333, 0.0, 0.2359], ["C", 0.1667, 0.1667, 0.2359], ["C", 0.3333, 0.5, 0.2359], ["C", 0.5, 0.8333, 0.2359], ["C", 0.5, 0.3333, 0.2359], ["C", 0.6667, 0.6667, 0.2359], ["C", 0.8333, 0.0, 0.2359], ["C", 0.6667, 0.1667, 0.2359], ["C", 0.8333, 0.5, 0.2359], ["C", 0.0, 0.8333, 0.2359], ["C", 0.0, 0.3333, 0.2359], ["H", 0.1667, 0.6667, 0.2595], ["H", 0.3333, 0.0, 0.2595], ["H", 0.1667, 0.1667, 0.2595], ["H", 0.3333, 0.5, 0.2595], ["H", 0.5, 0.8333, 0.2595], ["H", 0.5, 0.3333, 0.2595], ["H", 0.6667, 0.6667, 0.2595], ["H", 0.8333, 0.0, 0.2595], ["H", 0.6667, 0.1667, 0.2595], ["H", 0.8333, 0.5, 0.2595], ["H", 0.0, 0.8333, 0.2595], ["H", 0.0, 0.3333, 0.2595], ["Si", 0.3476, 0.6307, 0.925], ["Si", 0.918, 0.5677, 0.8583], ["O", 0.5255, 0.4114, 0.814], ["O", 0.5005, 0.3887, 0.685], ["O", 0.8549, 0.4058, 0.9241], ["O", 0.108, 0.2716, 0.7424], ["O", 0.7326, 0.9569, 0.828], ["O", 0.6468, 0.2285, 0.7705], ["O", 0.4976, 0.9988, 0.9661], ["N", 0.4543, 0.1823, 0.8723], ["Si", 0.6106, 0.5096, 0.843], ["Si", 0.5169, 0.0186, 0.9313], ["O", 0.6526, 0.675, 0.8389], ["O", 0.0624, 0.9013, 0.9251], ["O", 0.0404, 0.7989, 0.7769], ["O", 0.317, 0.7742, 0.736], ["O", 0.6061, 0.181, 0.9213], ["O", 0.3502, 0.6871, 0.9591], ["O", 0.6482, 0.3606, 0.6382], ["Si", 0.4755, 0.099, 0.8425], ["O", 0.3888, 0.6571, 0.7798], ["Al", 0.9985, 0.8611, 0.8841], ["O", 0.806, 0.8462, 0.92], ["O", 0.9985, 0.22, 0.8508], ["O", 0.0143, 0.6494, 0.7267], ["O", 0.4955, 0.9451, 0.7748], ["Si", 0.1775, 0.7624, 0.7192], ["O", 0.6341, 0.0102, 0.6864], ["O", 0.8625, 0.4964, 0.7768], ["Si", 0.7821, 0.842, 0.8346], ["Si", 0.2233, 0.9586, 0.9437], ["O", 0.8386, 0.6938, 0.6414], ["O", 0.0305, 0.5342, 0.6408], ["N", 0.9614, 0.1835, 0.6893], ["O", 0.8448, 0.1939, 0.9626], ["O", 0.345, 0.2725, 0.9163], ["Si", 0.0875, 0.1678, 0.6675], ["O", 0.167, 0.8269, 0.9665], ["O", 0.9466, 0.681, 0.8836], ["Si", 0.6893, 0.3466, 0.9311], ["O", 0.1722, 0.9763, 0.8737], ["O", 0.1568, 0.297, 0.6429], ["O", 0.5172, 0.0316, 0.6393], ["O", 0.1688, 0.8201, 0.6386], ["Si", 0.2841, 0.0676, 0.7047], ["O", 0.6929, 0.4467, 0.7258], ["O", 0.6865, 0.8436, 0.6397], ["Si", 0.3171, 0.3628, 0.9424], ["O", 0.293, 0.1072, 0.964], ["O", 0.8504, 0.6972, 0.9632], ["N", 0.0153, 0.4798, 0.866], ["Si", 0.6492, 0.8291, 0.9297], ["O", 0.587, 0.8083, 0.7387], ["O", 0.3145, 0.6754, 0.6393], ["O", 0.2371, 0.4333, 0.8631], ["O", 0.3676, 0.0112, 0.6829], ["Si", 0.9575, 0.894, 0.777], ["Si", 0.0063, 0.6465, 0.7923], ["Al", 0.8198, 0.8272, 0.6582], ["O", 0.1812, 0.2875, 0.965], ["O", 0.659, 0.3506, 0.9654], ["Al", 0.8672, 0.4922, 0.735], ["O", 0.7913, 0.8994, 0.6919], ["O", 0.2495, 0.2244, 0.8318], ["O", 0.0503, 0.071, 0.7804], ["Si", 0.4765, 0.3295, 0.892], ["O", 0.9783, 0.9863, 0.9671], ["O", 0.5169, 0.6819, 0.9174], ["Si", 0.5343, 0.095, 0.7905], ["O", 0.8486, 0.8245, 0.8034], ["O", 0.4908, 0.4494, 0.8688], ["O", 0.1894, 0.1295, 0.6875], ["O", 0.367, 0.2091, 0.6387], ["O", 0.987, 0.653, 0.8268], ["O", 0.2715, 0.4599, 0.9234], ["Si", 0.3782, 0.2596, 0.8076], ["Si", 0.5619, 0.3189, 0.7091], ["O", 0.9884, 0.2811, 0.9111], ["Si", 0.8236, 0.3158, 0.7746], ["Si", 0.794, 0.0637, 0.6742], ["Si", 0.7574, 0.8968, 0.7304], ["O", 0.6133, 0.1089, 0.8234], ["O", 0.7779, 0.2078, 0.8676], ["Si", 0.2043, 0.5676, 0.8658], ["O", 0.1791, 0.9182, 0.7212], ["N", 0.1731, 0.3816, 0.8017], ["Si", 0.9143, 0.8489, 0.9457], ["O", 0.8202, 0.0647, 0.7378], ["O", 0.4624, 0.4602, 0.9625], ["O", 0.1949, 0.7059, 0.6869], ["N", 0.4052, 0.1157, 0.8084], ["O", 0.6209, 0.2335, 0.688], ["N", 0.0566, 0.4798, 0.9631], ["O", 0.2788, 0.6656, 0.8953], ["Si", 0.5329, 0.0732, 0.6737], ["O", 0.4991, 0.4996, 0.6369], ["O", 0.2664, 0.6408, 0.8331], ["Si", 0.4469, 0.7944, 0.7576], ["Si", 0.9515, 0.2245, 0.7274], ["Si", 0.1566, 0.2491, 0.7752], ["Si", 0.3255, 0.0037, 0.8831], ["Si", 0.2419, 0.5694, 0.8002], ["O", 0.3895, 0.9387, 0.8577], ["Si", 0.942, 0.3015, 0.8781], ["O", 0.1323, 0.6117, 0.7838], ["O", 0.8146, 0.1379, 0.6415], ["O", 0.412, 0.194, 0.7246], ["Si", 0.9484, 0.3429, 0.9417], ["O", 0.9903, 0.0096, 0.6446], ["O", 0.6656, 0.8346, 0.9649], ["Al", 0.7964, 0.1381, 0.8334], ["O", 0.8693, 0.2528, 0.8011], ["O", 0.3186, 0.272, 0.7751], ["N", 0.3422, 0.961, 0.9184], ["O", 0.744, 0.4779, 0.8498], ["Si", 0.1752, 0.682, 0.6528], ["O", 0.8923, 0.895, 0.8613], ["O", 0.6092, 0.9483, 0.9184], ["N", 0.8941, 0.3364, 0.7395], ["Si", 0.1649, 0.3129, 0.8375], ["O", 0.8614, 0.8477, 0.7458], ["O", 0.6244, 0.4233, 0.911], ["Si", 0.5049, 0.3632, 0.6507]]}, "definitions": "The barrier for holes is the channel's valence edge less the insulator's, and that for electrons is the insulator's conduction edge less the channel's. By our own rule, the glass's valence edge passes over one filled level for every 20 anions, which in oxides usually puts it 0.2 to 0.7 eV under the highest, and with nitrogen can put it further. Its conduction edge passes over up to as many empty levels that are spread over fewer than ten atoms.", "run_times": ["r²SCAN and HSE06 on the channel's crystal (8 atoms): 8 s on 16 vCPUs (Intel Xeon).", "melt, quench and vibrations of the glass with PET-MAD, 6 runs (117 atoms): 2,857 to 3,039 s each on 4 vCPUs (AMD EPYC).", "r²SCAN relaxation of the glass in the DFT code, 6 runs (117 atoms): 100 to 266 s each on 16 vCPUs (AMD EPYC, Intel Xeon).", "levels of the glass in the DFT code, once with HSE06 and twice with dielectric-dependent PBE0, 6 runs (117 atoms): 205 to 927 s each on 16 vCPUs (AMD EPYC, Intel Xeon).", "melt and quench of the insulator on the channel with PET-MAD, 10 runs (291 atoms): 1,005 to 1,940 s each on 16 vCPUs (AMD EPYC, Intel Xeon).", "r²SCAN relaxation of the stack in the DFT code, 10 runs (387 atoms): 140 to 249 s each on 16 vCPUs (AMD EPYC, Intel Xeon)."]}